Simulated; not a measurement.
{"formula": "CrAu4", "space_group": "I4/m", "property": "vacancy", "of": {"defect": "Au vacancy", "charge": 0}, "method": {"name": "r²SCAN supercell, relaxed in a fixed cell", "program": "dft", "known_error": "In 25 pure metals the vacancy's energy was 0.3 eV from the measured one on average and up to 1.1 eV off; no alloy or metallic compound was checked, and of magnetic compounds only two oxides, whose O vacancies were 0.3 and 0.9 eV too high."}, "notes": ["It is in an antiferromagnetic supercell of 60 atoms that repeats every 10.0 Å.", "In the compound the chemical potential of Au is at most its element's, and wherever it is lower, the vacancy costs less by as much.", "The values leave out spin–orbit coupling.", "The remaining notes are on the crystal's structure and ground state.", "r²SCAN can give a metal moments that are too large, or that the real one lacks, and can choose the wrong order."], "values": {"formation_energy_with_its_atom_put_in_its_element_eV": 0.79, "the_same_with_no_atom_moved_eV": 0.93, "element_as": "fcc Au (space group Fm-3m)", "change_of_net_moment_muB": 0.0}, "structure": {"cell": {"a": 6.444, "c": 4.108}, "sites": [["Cr", "2a", 0, 0, 0], ["Au", "8h", 0.2031, 0.397, 0]], "relaxed_in": "r²SCAN", "starting_structure": "a calculated one from the Materials Project"}, "ground_state": {"method": "r²SCAN", "program": "dft", "energy_above_hull_meV_per_atom": 0, "magnetic_order": "antiferromagnetic"}, "notes_on_the_results": {"notes": ["Relaxing moves the nearest atoms: 9 Au by 0.07 Å inwards on average; 3 Cr by 0.03 Å inwards on average.", "A learned potential (PET-OMat) gave DFT its first guess, and found no other low minimum by pushing the atoms around this vacancy."]}, "run_times": {"this_property": ["The learned potential PET-OMat, relaxations of a supercell with a vacancy (59 atoms, 1 defect position): 24 s on 16 vCPUs (Intel Xeon).", "r²SCAN relaxation in a fixed cell, 2 runs (3×3×3 k-mesh, spin-polarised): 4.2 min (60 atoms, 3 steps) and 6.6 min (59 atoms, 4 steps) on 16 vCPUs (AMD EPYC).", "r²SCAN single point, 3 runs (spin-polarised): from 69 s (10 atoms, 864 k-points) to 13 min (59 atoms, 144 k-points) on 16 vCPUs (AMD EPYC), summing to 17 min.", "r²SCAN single point (10 atoms, 162 k-points, spin-polarised): 41 s on 4 vCPUs (AMD EPYC).", "Together these used 7.7 vCPU-hours.", "Its runs, timed or not, include those on the perfect crystal, but not any shared ones behind its element's energy."]}}